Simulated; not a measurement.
{"formula": "RbBeH3", "space_group": "P2_1/c", "property": "spin–orbit splittings at the band edges", "method": {"name": "r²SCAN with spin–orbit coupling", "program": "dft", "known_error": "In our tests on 11 semiconductors with no atom heavier than tellurium, r²SCAN's split-off energies were typically 5% under the measured ones (in Carrier and Wei, arXiv:cond-mat/0403409), while its gaps are usually too narrow, and its spin splittings have had only one test against measurement (Sakano et al., arXiv:1205.3005)."}, "notes": ["The bands, and so the gap, were made self-consistent with spin–orbit coupling, with no atom moved.", "The crystal has an inversion, which with time reversal keeps every level twofold, so no band's spins are split.", "Coordinates of k are in the reciprocal axes of the conventional cell.", "The remaining notes are on the crystal's structure and ground state.", "The gap in r²SCAN is typically 20 to 30% too narrow, by our tests."], "structure": {"cell": {"a": 6.123, "b": 5.041, "c": 11.044, "beta": 116.63}, "sites": [["Rb", "4e", 0.2248, 0.2436, 0.1805], ["Be", "4e", 0.3738, 0.6547, 0.9692], ["H", "4e", 0.2752, 0.7513, 0.5553], ["H", "4e", 0.2766, 0.7453, 0.3351], ["H", "4e", 0.3558, 0.1419, 0.4633]], "relaxed_in": "r²SCAN", "starting_structure": "a guess, made by putting other elements into another crystal's structure, and relaxing or resizing it with learned potentials"}, "values": {"r²SCAN_gap_without_the_coupling_eV": 4.75, "r²SCAN_gap_with_the_coupling_eV": 4.75, "valence_top_at": "zone-boundary point k = (0.5, 0, 0)", "conduction_bottom_at": "zone-boundary point k = (0.5, 0, 0)", "valence_spin_splitting_meV": 0, "valence_spin_splitting_coefficient_α_eV_Å": 0, "conduction_spin_splitting_meV": 0, "conduction_spin_splitting_coefficient_α_eV_Å": 0}, "ground_state": {"method": "r²SCAN", "program": "dft", "energy_above_hull_meV_per_atom": 0, "magnetic_order": "none"}, "notes_on_the_results": {"notes": ["Without the coupling, the conduction edge at the zone-boundary point k = (0.5, 0, 0) has three levels within 251 meV. With it, the second pair of levels there lies 182 meV higher than the first, and the third 251 meV higher. The closest fit to one threefold level has a split-off energy of under 1 meV. That doesn't count as a value, since unrelated levels can fit so small an energy by chance.", "Without the coupling, the valence edge isn't a threefold level that lies clear of the other bands, so it gets no split-off energy."]}, "run_times": {"this_property": ["r²SCAN+SOC single point with band energies (20 atoms, 36 k-points, with a search for the band edges over many further k-points): 11 s on 16 vCPUs (Intel Xeon)."]}}